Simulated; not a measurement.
{"formula": "La5PdSn2", "space_group": "Pbam", "property": "plasma frequency and Fermi velocity", "method": {"name": "r²SCAN", "program": "The DFT code and BoltzTraP2 26.3.1", "known_error": "In our tests on 28 metals, its plasma frequencies missed the measured ones by 13% in the median and were mostly too high, most of all in the magnets Fe and FeSn, at 1.7 and 2.6 times the measured."}, "notes": ["BoltzTraP2 interpolated the bands from 189 irreducible k-points. The sums over the Fermi surface are at 300 K, without spin–orbit coupling. The plasma frequency is Drude's, unscreened. All electrons are taken to have one mean free path λ, which isn't calculated. Correlations that make electrons heavier are left out."], "structure": {"cell": {"a": 8.306, "b": 13.043, "c": 4.807}, "sites": [["La", "2a", 0, 0, 0], ["La", "4g", 0.1529, 0.2861, 0], ["La", "4h", 0.1823, 0.5647, 0.5], ["Pd", "2c", 0, 0.5, 0], ["Sn", "4h", 0.0704, 0.8299, 0.5]], "relaxed_in": "r²SCAN", "starting_structure": "a calculated one from the Alexandria database"}, "values": {"plasma_frequency_eV": 1.54, "rms_fermi_velocity_1e5_m_per_s": 2.05, "resistivity_times_mean_free_path_1e-16_ohm_m2": 45.1, "lowest_plasma_frequency_eV": 1.07, "highest_plasma_frequency_eV": 2.15, "resistivity_times_mean_free_path_along_best_axis_1e-16_ohm_m2": 24.7, "resistivity_times_mean_free_path_along_worst_axis_1e-16_ohm_m2": 84.1}, "ground_state": {"method": "r²SCAN", "program": "dft", "energy_above_hull_meV_per_atom": 0, "magnetic_order": "none"}, "notes_on_the_results": {"notes": ["The plasma frequency is 2.15 eV along c, 1.17 along a and 1.07 along b, with a root mean square of 1.54. On their own k-mesh, these sums have 0.70 states per eV and atom at the Fermi level.", "The resistivity times λ is 24.7 × 10⁻¹⁶ Ω m² along c, 70.6 along a and 84.1 along b, with a harmonic mean of 45.1."]}, "run_times": {"this_property": ["r²SCAN single point with band energies, 5 runs (16 atoms, 96 k-points): from 25 s (bands at 36 k-points) to 64 s (bands at 320 k-points) on 16 vCPUs (AMD EPYC), summing to 3.8 min.", "BoltzTraP2, band interpolation and Boltzmann transport, 3 runs (16 atoms, 11 bands): from 4 s (36 irreducible k-points) to 4 s (189 irreducible k-points) on 4 vCPUs (AMD EPYC), summing to 12 s.", "Together these used 62 vCPU-minutes."]}}